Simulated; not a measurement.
{"formula": "C22H28N2O2S2", "space_group": "C2", "property": "relaxed structure and formation energy", "method": {"name": "r²SCAN+rVV10", "program": "dft", "known_error": "On molecular and organic crystals with hydrogen in our tests, none with a Hubbard U, it put 14 formation energies 0.1 eV per atom below their measured enthalpies, and made volumes 5% too small, on average. Its competing phases and elements may have used any of our builds. Put on one zero, their energies agreed within 0.13 meV per atom in nine of ten, but about one magnetic run in fifty ended in another state."}, "notes": ["The hull is built from a list of measured and predicted phases of these elements, in the same method. Most of those were relaxed by a learned potential and then loosely by DFT, which in a few left the potential's cell as it was.", "The formation energy leaves out zero-point energy, which matters with so much hydrogen.", "The cohesive energy is relative to free atoms, and not to free molecules.", "An organic compound can lie far above the hull and still keep, since its bonds change only over high barriers.", "The groups are judged by their atoms' distances, and leave out bonds to metals.", "A label such as C1 counts that element's sites, in the structure's order.", "The formation energy is relative to graphite, H₂ molecules, O₂ molecules, N₂ molecules and orthorhombic S₈.", "Our list of phases has no other structure of this formula, so none was compared.", "In a crystal of molecules, the gap in r²SCAN+rVV10 was typically 35 to 45% narrower than by G₀W₀ in our tests."], "structure": {"cell": {"a": 19.593, "b": 8.763, "c": 5.925, "beta": 91.25}, "sites": [["C", "4c", 0.0622, 0, 0.2536], ["C", "4c", 0.0671, 0.5429, 0.7636], ["C", "4c", 0.0851, 0.6772, 0.6556], ["C", "4c", 0.0955, 0.5087, 0.9754], ["C", "4c", 0.1315, 0.7771, 0.7586], ["C", "4c", 0.1346, 0.0521, 0.2043], ["C", "4c", 0.1419, 0.6082, 0.0772], ["C", "4c", 0.1588, 0.1872, 0.3504], ["C", "4c", 0.1608, 0.7429, 0.9688], ["C", "4c", 0.2122, 0.8483, 0.0786], ["C", "4c", 0.2351, 0.0015, 0.4146], ["H", "4c", 0.0308, 0.4647, 0.685], ["H", "4c", 0.0503, 0.8916, 0.1708], ["H", "4c", 0.0567, 0.9855, 0.4359], ["H", "4c", 0.0638, 0.7039, 0.4898], ["H", "4c", 0.0808, 0.4046, 0.0607], ["H", "4c", 0.1176, 0.25, 0.4298], ["H", "4c", 0.1377, 0.0806, 0.0242], ["H", "4c", 0.1456, 0.8815, 0.6734], ["H", "4c", 0.164, 0.5827, 0.2425], ["H", "4c", 0.1893, 0.2662, 0.2502], ["H", "4c", 0.2323, 0.9277, 0.9516], ["H", "4c", 0.2217, 0.5473, 0.6811], ["H", "4c", 0.2551, 0.7814, 0.1469], ["H", "4c", 0.2461, 0.4207, 0.4583], ["O", "4c", 0.2003, 0.1199, 0.5247], ["N", "4c", 0.1834, 0.9311, 0.2673], ["S", "4c", -0.002, 0.1406, 0.1722]], "relaxed_in": "r²SCAN+rVV10", "before_relaxation": {"source": "a measured one from the Crystallography Open Database", "space_group": "C2", "cell": {"a": 20.281, "b": 8.925, "c": 6.053, "beta": 93.11}, "sites": [["C", "4c", 0.0631, 0, 0.2434], ["C", "4c", 0.0694, 0.5448, 0.7731], ["C", "4c", 0.0864, 0.6734, 0.6657], ["C", "4c", 0.0962, 0.5185, 0.9837], ["C", "4c", 0.1303, 0.7725, 0.7645], ["C", "4c", 0.1327, 0.0541, 0.2074], ["C", "4c", 0.1408, 0.6173, 0.0811], ["C", "4c", 0.1552, 0.1822, 0.359], ["C", "4c", 0.1585, 0.7468, 0.9731], ["C", "4c", 0.2074, 0.8535, 0.0825], ["C", "4c", 0.232, 0.0054, 0.4075], ["H", "4c", 0.0403, 0.4764, 0.7048], ["H", "4c", 0.0543, 0.9104, 0.1559], ["H", "4c", 0.0598, 0.9735, 0.3979], ["H", "4c", 0.068, 0.6934, 0.5247], ["H", "4c", 0.0839, 0.4334, 0.0602], ["H", "4c", 0.1177, 0.227, 0.4274], ["H", "4c", 0.1365, 0.083, 0.0524], ["H", "4c", 0.1413, 0.8591, 0.6892], ["H", "4c", 0.1593, 0.597, 0.2217], ["H", "4c", 0.1772, 0.259, 0.2766], ["H", "4c", 0.2223, 0.9201, 0.972], ["H", "4c", 0.2345, 0.5487, 0.6816], ["H", "4c", 0.2464, 0.7861, 0.148], ["H", "4c", 0.2471, 0.4337, 0.4905], ["O", "4c", 0.1997, 0.1172, 0.5224], ["N", "4c", 0.1807, 0.9338, 0.2682], ["S", "4c", 0.0009, 0.1398, 0.1683]]}}, "values": {"formation_energy_eV_per_atom": -0.097, "energy_above_hull_meV_per_atom": 185, "cohesive_energy_eV_per_atom": 4.68, "band_gap_eV": 3.16, "gap_is_direct": false, "least_direct_gap_eV": 3.29, "density_g_per_cm3": 1.36, "volume_Å3_per_atom": 9.08, "magnetic_order": "none", "covalent_groups_of_non_metals_per_formula_unit": {"C22H28N2O2S2": 1}, "dimensions_of_bonding": 0, "is_polar": true, "nearest_neighbours_Å": {"C–H": 1.08, "C–C": 1.39, "C–O": 1.41, "C–N": 1.46, "C–S": 1.82}, "neighbours": {"C1": "2 H at 1.09 and 1.10 Å (108° apart), 1 C at 1.52 Å and 1 S at 1.82 Å (C–C–S 113°)", "C2, C3, C4, C5 and C7": "1 H at 1.08 to 1.09 Å and 2 C at 1.39 to 1.40 Å (C–C–C 120 to 121°)", "C6": "1 H at 1.10 Å, 1 N at 1.47 Å and 2 C at 1.52 and 1.54 Å", "C8": "2 H at 1.09 and 1.10 Å (109° apart), 1 O at 1.43 Å and 1 C at 1.54 Å (O–C–C 105°)", "C9": "3 C (1 at 1.39, 1 at 1.40 and 1 at 1.50 Å)", "C10": "2 H at 1.10 Å (108° apart), 1 N at 1.46 Å and 1 C at 1.50 Å (N–C–C 112°)", "C11": "2 H at 1.09 and 1.10 Å (110° apart), 1 O at 1.41 Å and 1 N at 1.46 Å (O–C–N 105°)", "H1, H2, H3, H4, H5, H6, H7, H8, H9, H10, H11, H12, H13 and H14": "1 C at 1.08 to 1.10 Å", "O": "2 C at 1.41 and 1.43 Å (104° apart)", "N": "3 C (2 at 1.46 and 1 at 1.47 Å)", "S": "1 C at 1.82 Å and 1 S at 2.04 Å (C–S–S 103°)"}, "lowest_mixture_of_other_formulas": [{"formula": "CH4", "space_group": "I-43m", "share_of_atoms": 0.357, "formation_energy_eV_per_atom": -0.258, "structure_is_from": "the Materials Project"}, {"formula": "C", "share_of_atoms": 0.321}, {"formula": "(NH4)2S", "space_group": "Fm-3m", "share_of_atoms": 0.147, "formation_energy_eV_per_atom": -0.377, "structure_is_from": "OQMD"}, {"formula": "H2O", "space_group": "R-3", "share_of_atoms": 0.107, "formation_energy_eV_per_atom": -1.067, "structure_is_from": "the Materials Project"}, {"formula": "(NH4)2S5", "space_group": "P2_1/c", "share_of_atoms": 0.067, "formation_energy_eV_per_atom": -0.3, "structure_is_from": "the Materials Project"}], "energy_above_that_mixture_meV_per_atom": 185}, "measured": ["Measured at an unlisted temperature: a = 20.281 Å, b = 8.925 Å, c = 6.053 Å and β = 93.11° (Acta Crystallographica E, 2001; COD 2200023). The relaxed volume is 7.0% smaller. In the measured cell, the relaxed fractional coordinates put every atom but H within 0.11 Å of its measured place, and every H within 0.31 Å. A measured place of H is often rough, above all where it was found with X-rays, which hardly see H and put it too near the atom that it is bonded to."], "notes_on_the_results": {"notes": ["DFT reaches this structure both by itself and after a learned potential has taken the relaxation's first steps. No distortion of lower symmetry was looked for, except any that an order of spins or orbitals brings, so the crystal may be unstable against one.", "Its volume ends 7% smaller than in the measured structure from which it began. The calculation leaves out thermal and zero-point expansion.", "The strongest bonds, judged by their lengths, form separate C₂₂H₂₈O₂N₂S₂ groups, and the shortest contact between those is H–H at 2.13 Å. Between atoms other than H it is C–N at 3.39 Å.", "No moments survive from a start with parallel spins.", "The band gap is indirect, from the zone-boundary point k = (1, 0, 0) to the zone-boundary point k = (1, 0, −0.5). The least direct gap lies at the zone-boundary point k = (0.5, 0.5, −0.5). Here k is in the reciprocal axes of the conventional cell."]}, "run_times": {"relaxation_and_ground_state": ["The learned potential PET-MAD, first guess at the structure, which DFT may not use (56 atoms): 26 s on 4 vCPUs (AMD EPYC).", "r²SCAN+rVV10 single point, 2 runs (56 atoms, 24 k-points, spin-polarised): 18 to 20 s each on 16 vCPUs (AMD EPYC).", "r²SCAN+rVV10 relaxation, 3 runs (56 atoms): from 22 s (12 k-points, 10 steps) to 39 s (24 k-points, 13 steps) on 16 vCPUs (AMD EPYC), summing to 87 s.", "r²SCAN+rVV10 single point with band energies, 2 runs (56 atoms, 24 k-points): 24 s (bands at 49 k-points) and 30 s (bands at 68 k-points) on 16 vCPUs (AMD EPYC).", "Together these used 49 vCPU-minutes."]}}